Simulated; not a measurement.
{"formula": "Al11O15N", "space_group": "P1", "property": "band gap", "method": {"name": "HSE06, without phonons or spin–orbit coupling, but for the values that name the coupling", "program": "dft"}, "notes": ["Whether the gap is direct is left open, since the calculated cell is nearly 2 copies of a smaller one, whose bands it folds together."], "structure": {"cell": {"a": 5.58, "b": 5.642, "c": 7.872, "alpha": 89.84, "beta": 88.85, "gamma": 89.77}, "sites": [["Al", "1a", 0, 0, 0], ["Al", "1a", 0.0009, 0.4875, 0.0002], ["Al", "1a", 0.0144, 0.2455, 0.6168], ["Al", "1a", 0.031, 0.7396, 0.3555], ["Al", "1a", 0.2668, 0.2421, 0.2383], ["Al", "1a", 0.2721, 0.7498, 0.7372], ["Al", "1a", 0.5007, 0.745, 0.1191], ["Al", "1a", 0.5196, 0.2359, 0.8568], ["Al", "1a", 0.5342, 0.002, 0.4845], ["Al", "1a", 0.5327, 0.4884, 0.4743], ["Al", "1a", 0.7596, 0.7499, 0.7381], ["O", "1a", 0.0163, 0.9745, 0.7453], ["O", "1a", 0.0171, 0.5157, 0.7461], ["O", "1a", 0.0349, 0.4869, 0.2279], ["O", "1a", 0.0364, 0.9951, 0.2283], ["O", "1a", 0.2419, 0.7405, 0.9781], ["O", "1a", 0.2483, 0.2436, 0.9927], ["O", "1a", 0.2811, 0.2466, 0.4818], ["O", "1a", 0.283, 0.7342, 0.4968], ["O", "1a", 0.4969, 0.4889, 0.245], ["O", "1a", 0.4974, 0.9958, 0.2508], ["O", "1a", 0.516, 0.5079, 0.7297], ["O", "1a", 0.753, 0.2488, 0.4988], ["O", "1a", 0.7619, 0.7383, 0.4897], ["O", "1a", 0.7753, 0.7425, 0.9853], ["O", "1a", 0.7877, 0.2458, 0.972], ["N", "1a", 0.5149, 0.9736, 0.727]], "relaxed_in": "r²SCAN", "starting_structure": "a calculated one from the Materials Project"}, "values": {"band_gap_eV": 5.96, "gap_type": null, "least_direct_gap_eV": null, "band_gap_with_spin_orbit_eV": 5.96}, "ground_state": {"method": "r²SCAN", "program": "dft", "energy_above_hull_meV_per_atom": 53, "band_gap_eV": 5.05, "magnetic_order": "none"}, "notes_on_the_results": {"notes": ["Spin–orbit coupling doesn't change the gap in r²SCAN on this structure, and so is taken not to change HSE06's."], "on_the_method": {"known_error": "In our tests on crystals other than halides to which it gave 4 to 6 eV, HSE06 missed 14 measured band gaps by 0.4 eV on average, nearly always too narrow, and 28 edges of absorption by as much, either way."}}, "run_times": {"this_property": ["HSE06 single point with band energies (27 atoms, 24 k-points, bands at 1 k-point): 58 s on 16 vCPUs (AMD EPYC).", "r²SCAN+SOC single point with band energies (27 atoms, 36 k-points, with a search for the band edges over many further k-points): 5.6 min on 16 vCPUs (AMD EPYC).", "Together these used 1.7 vCPU-hours.", "Of these, the runs added for a study of the band edges with spin–orbit coupling (methods run: r²SCAN+SOC) used 89 vCPU-minutes.", "A calculation may also rest on runs that weren't added for it."]}}